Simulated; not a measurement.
{"title": "PH₃(g) + H* → PH₂* + H₂(g), at a surface Si atom on H-covered Si₀.₇₅Ge₀.₂₅(001)-2×1, strained to the lattice of Si (−1.0%)", "sort": "exchange with a surface group", "process": "epitaxy on Si₀.₇₅Ge₀.₂₅ from the vapour, or its doping, pretreatment or contamination", "equation": "PH₃(g) + H* → PH₂* + H₂(g)", "surface": "H-covered Si₀.₇₅Ge₀.₂₅(001)-2×1, strained to the lattice of Si (−1.0%): rows of dimers, eight to a cell. Each dangling bond bears H. The site is a surface Si atom. In the equation, * marks a group on the surface.", "molecules": ["phosphine"], "series": [{"series": "exchange with a surface group, as the crystal changes (reaction: PH₃(g) + H* → PH₂* + H₂(g); face: (001)-2×1; cover of the other sites: H; strain: that of growth on Si; at a surface Si atom)", "what_changes": "the crystal", "here": "Si₀.₇₅Ge₀.₂₅"}, {"series": "exchange with a surface group, as the reaction changes (crystal: Si₀.₇₅Ge₀.₂₅; face: (001)-2×1; cover of the other sites: H; strain: that of growth on Si; at a surface Si atom)", "what_changes": "the reaction", "here": "PH₃(g) + H* → PH₂* + H₂(g)"}], "method": {"slab": "The slab has 7 atomic layers, and was built, before its strain, at the weighted mean of the r²SCAN+rVV10 lattice constants of Si and Ge. Its atoms are in one fixed random arrangement, apart from the site's, and other arrangements would give other values. Its lowest two layers are held, as is the underside's ending of H. The top's reconstruction and cover were chosen, and weren't tested against others. For this record DFT relaxed all but the 64 held atoms of the slab's 160 (Ge₂₇Si₈₅H₄₈), in a periodic cell of 15.37 by 15.37 Å at 90° (2.36 nm²) that is 27.5 Å high.", "dft": "Plane-wave PAW DFT in our DFT code, with a cutoff of 510 eV (around which the plane waves fade out), the single k-point (0.25, 0.25), Gaussian smearing of 0.02 eV and a dipole correction. Each gas is one molecule in a box, at the same cutoff. Structures were converged on r²SCAN+rVV10's own forces, to 0.03 eV/Å unless a doubt says otherwise, by our optimiser, in which a learned potential only chooses the next point. Each energy is then a single point with a search for lower electronic states, magnetic ones included. The values in HSE06-D3(BJ), rev-vdW-DF2, RPBE and ωB97M-V are such single points on r²SCAN+rVV10's structures, and not those methods' own minima or saddles. RPBE has no dispersion term, so can put a state that dispersion binds, as it does a large adsorbed molecule, far too high.", "search": "Paths were searched with the potential PET-MAD (PET-MAD-S 1.6, learned from r²SCAN without spin), with D3(BJ) added. From 1 choice of reacting atoms it relaxed 112 poses with the bonds half made, tried to climb from 19 of them to saddles, and drove the bonds from 10 other starts, and found 26 paths, repeats included. 6 of the lowest paths were then tried in DFT. The record gives one that runs downhill from the gas if there is one, and otherwise the lowest, preferring those without side reactions. Each saddle has a negative curvature in DFT, and was followed down on both sides. A lower path, or another reaction altogether, may exist. Any barrier between the gas and the path's start wasn't searched for in DFT.", "clusters": "A value “on a cluster” is the slab's in ωB97M-V, plus the named method's less ωB97M-V's on H13GePSi3, which is cut from each structure around the reacting atoms, with H on its 8 cut bonds. A gas is its own cluster. Those runs are our DFT code's, all-electron and scalar-relativistic, with the functionals in x2c-TZVPPall with added diffuse functions, and with no counterpoise correction. CCSD(T) is on restricted Hartree–Fock orbitals, with a frozen core and frozen natural orbitals, in x2c-TZVPPall, and MP2 adds the step to x2c-QZVPPall with diffuse functions, without extrapolating. Whatever the cluster leaves out, such as most of a molecule's binding by dispersion, stays the hybrid's. As a test of the cut, the change from r²SCAN+rVV10 to ωB97M-V in the barrier differs by 0.05 eV between cluster and slab, or 2% of that value.", "zero_point_terms": "They are harmonic, from the vibrations of 10 atoms at and around the reacting bonds, with all the others held. Each is for r²SCAN+rVV10's own states, and needn't suit a method whose value is between others.", "warnings": "The optimiser's points go through the program's interface for dynamics, which can warn of a trajectory's energy whenever the search jumps to an unrelated structure. A real change of electronic state at a given structure shows against its single point, and is then listed as a doubt."}, "known_errors": ["This sort of step hasn't been checked against measurements. Where 17 of our saddles' energies from the gas were set against experiments, mostly for small molecules on silicon and metals, r²SCAN+rVV10 was off by 0.38 eV on average (70% of their mean size), and too low in 16. On the same structures the error was 0.30 eV (55%) in rev-vdW-DF2, 0.28 eV (51%) in RPBE.", "In 94 random steps of this kind, a second search with two to four times the tries found a path more than 0.1 eV lower, or one with no barrier, in 6, where barriers averaged 1.0 eV. Six slower ones hadn't ended, and neither search can find a mechanism that wasn't among its routes.", "On our structures, mostly of non-metals, VASP's single points repeated 133 of r²SCAN+rVV10's barriers to 0.008 eV on average (1% of their mean size), and 159 reaction energies to 0.012 eV (1%). A finer k-mesh moved such values by under 0.01 eV on average (under 1%), and by 0.17 eV at most.", "Energies are electronic ones, extrapolated to no smearing, with no zero-point, thermal or entropy terms and no spin–orbit coupling. They hold for this slab and coverage, and the slab's size wasn't varied for this case."], "reacting_bonds": {"site_and_mechanism": "the two bonds swap partners", "bonds_to_form": ["P161–Si11", "H162–H159"], "bonds_to_break": ["P161–H162", "Si11–H159"]}, "outcome": "One saddle was found on the path.", "values": [{"quantity": "barrier", "definition": "The energy of the saddle less that of the path's start.", "eV": {"r²SCAN+rVV10": 2.09, "CCSD(T) on a cluster": 2.53, "HSE06-D3(BJ)": 2.13, "rev-vdW-DF2": 2.01, "RPBE": 2.06, "ωB97M-V": 2.57}, "agreement": "The slab's 4 methods with dispersion span 0.56 eV, or 27% of r²SCAN+rVV10's value.", "zero_point_term_to_add_eV": {"r²SCAN+rVV10": -0.09}}, {"quantity": "saddle's energy from the gas", "definition": "The energy of the saddle less that of the reactants apart. It's negative where the saddle lies below the gas's level.", "eV": {"r²SCAN+rVV10": 1.89, "CCSD(T) on a cluster": 2.26, "HSE06-D3(BJ)": 1.82, "rev-vdW-DF2": 1.81, "RPBE": 2.27, "ωB97M-V": 2.29}, "agreement": "The slab's 4 methods with dispersion agree on the sign, and span 0.48 eV, or 25% of r²SCAN+rVV10's value. RPBE, without dispersion, has the same sign as r²SCAN+rVV10.", "zero_point_term_to_add_eV": {"r²SCAN+rVV10": -0.05}}, {"quantity": "reverse barrier", "definition": "The energy of the saddle less that of the path's end.", "eV": {"r²SCAN+rVV10": 2.19, "CCSD(T) on a cluster": 2.54, "HSE06-D3(BJ)": 2.23, "rev-vdW-DF2": 2.16, "RPBE": 2.34, "ωB97M-V": 2.54}, "agreement": "The slab's 4 methods with dispersion span 0.38 eV, or 17% of r²SCAN+rVV10's value.", "zero_point_term_to_add_eV": {"r²SCAN+rVV10": 0.01}}, {"quantity": "largest rise", "definition": "Each method's own largest rise from one state to a later one, between the reactants and the products, among the states that it calculated. In r²SCAN+rVV10 it's from the path's start to the saddle.", "eV": {"r²SCAN+rVV10": 2.09, "CCSD(T) on a cluster": 2.53, "HSE06-D3(BJ)": 2.13, "rev-vdW-DF2": 2.01, "RPBE": 2.27, "ωB97M-V": 2.57}, "agreement": "The slab's 4 methods with dispersion span 0.56 eV, or 27% of r²SCAN+rVV10's value.", "zero_point_term_to_add_eV": {"r²SCAN+rVV10": -0.09}}, {"quantity": "adsorption energy", "definition": "The energy of the path's start less that of the reactants apart. It's negative where the gas binds, before it reacts. Only places near the reacting sites were searched.", "eV": {"r²SCAN+rVV10": -0.2, "CCSD(T) on a cluster": -0.27, "HSE06-D3(BJ)": -0.31, "rev-vdW-DF2": -0.2, "RPBE": 0.21, "ωB97M-V": -0.28}, "agreement": "The slab's 4 methods with dispersion agree on the sign, and span 0.11 eV, or 55% of r²SCAN+rVV10's value. RPBE, without dispersion, has the opposite sign to r²SCAN+rVV10.", "zero_point_term_to_add_eV": {"r²SCAN+rVV10": 0.05}}, {"quantity": "reaction energy", "definition": "The energy of the products apart less that of the reactants apart. It's negative where the step releases energy. The surface after was relaxed from this path's end, and may not be in its lowest form.", "eV": {"r²SCAN+rVV10": -0.28, "CCSD(T) on a cluster": -0.24, "HSE06-D3(BJ)": -0.36, "rev-vdW-DF2": -0.31, "RPBE": -0.07, "ωB97M-V": -0.21}, "agreement": "The slab's 4 methods with dispersion agree on the sign, and span 0.15 eV, or 54% of r²SCAN+rVV10's value. RPBE, without dispersion, has the same sign as r²SCAN+rVV10.", "zero_point_term_to_add_eV": {"r²SCAN+rVV10": -0.1}}, {"quantity": "reaction energy before anything leaves", "definition": "The energy of the path's end less that of the reactants apart.", "eV": {"r²SCAN+rVV10": -0.3, "CCSD(T) on a cluster": -0.28, "HSE06-D3(BJ)": -0.42, "rev-vdW-DF2": -0.35, "RPBE": -0.07, "ωB97M-V": -0.25}, "agreement": "The slab's 4 methods with dispersion agree on the sign, and span 0.17 eV, or 57% of r²SCAN+rVV10's value. RPBE, without dispersion, has the same sign as r²SCAN+rVV10.", "zero_point_term_to_add_eV": {"r²SCAN+rVV10": -0.06}}, {"quantity": "desorption energy of what leaves", "definition": "The energy of the products apart less that of the path's end. It includes the surface's relaxation afterwards, and no barrier to it was searched for.", "eV": {"r²SCAN+rVV10": 0.02, "CCSD(T) on a cluster": 0.04, "HSE06-D3(BJ)": 0.06, "rev-vdW-DF2": 0.04, "RPBE": 0.0, "ωB97M-V": 0.04}, "agreement": "The slab's 4 methods with dispersion agree on the sign, and span 0.04 eV.", "zero_point_term_to_add_eV": {"r²SCAN+rVV10": -0.04}}], "rate_constants": {"about": "log₁₀ of rates in s⁻¹ over one saddle at one site, by harmonic transition-state theory. Each takes its method's energies, and r²SCAN+rVV10's quantum vibrations of the atoms that the zero-point terms cover, with those under 50 cm⁻¹ raised to that. The spread is that of the methods with dispersion. It isn't the whole error, since tunnelling, other paths, anharmonic motion and the other atoms' entropy are left out. None is given where a barrier is too low for the theory, or from a molecule that the method binds by under 3kT. They haven't been checked against measurements, and aren't rates of growth or etching.", "tables": [{"of": "From the gas over the saddle. It's for a free site and an ideal gas at 1 Torr, and holds while adsorbed molecules mostly desorb again. None is given where they would mostly fill the site.", "rates": [{"celsius": 400, "log10_per_second": {"r²SCAN+rVV10": -11.2, "CCSD(T) on a cluster": -14.0, "HSE06-D3(BJ)": -10.7, "rev-vdW-DF2": -10.6, "RPBE": -14.1, "ωB97M-V": -14.2}, "spread_in_decades": 3.6}, {"celsius": 600, "log10_per_second": {"r²SCAN+rVV10": -7.9, "CCSD(T) on a cluster": -10.1, "HSE06-D3(BJ)": -7.5, "rev-vdW-DF2": -7.5, "RPBE": -10.1, "ωB97M-V": -10.2}, "spread_in_decades": 2.7}, {"celsius": 800, "log10_per_second": {"r²SCAN+rVV10": -5.8, "CCSD(T) on a cluster": -7.5, "HSE06-D3(BJ)": -5.5, "rev-vdW-DF2": -5.4, "RPBE": -7.6, "ωB97M-V": -7.7}, "spread_in_decades": 2.3}, {"celsius": 1000, "log10_per_second": {"r²SCAN+rVV10": -4.3, "CCSD(T) on a cluster": -5.8, "HSE06-D3(BJ)": -4.0, "rev-vdW-DF2": -4.0, "RPBE": -5.8, "ωB97M-V": -5.9}, "spread_in_decades": 1.9}]}, {"of": "From the path's start over the saddle. The molecule can desorb instead, so this doesn't rank gases by how readily they react.", "rates": [{"celsius": 400, "log10_per_second": {"r²SCAN+rVV10": null, "CCSD(T) on a cluster": -6.3, "HSE06-D3(BJ)": -3.3, "rev-vdW-DF2": null, "RPBE": null, "ωB97M-V": -6.6}}, {"celsius": 600, "log10_per_second": {"r²SCAN+rVV10": null, "CCSD(T) on a cluster": -2.1, "HSE06-D3(BJ)": 0.2, "rev-vdW-DF2": null, "RPBE": null, "ωB97M-V": -2.3}}]}]}, "states": {"about": "All of these are r²SCAN+rVV10's, unless a key names another method. An atom's number is its place in the cell, and a bonded neighbour is any atom within about 1.3 times the sum of the covalent radii, which at a saddle can be a mere contact. Energies count from the surface before the step, with any arriving gas far away. An imaginary wavenumber is from DFT's curvature along a direction that the optimiser's model gave, so its size is a lower limit. Stiff vibrations are the harmonic ones above 1300 cm⁻¹, of the atoms around the reacting bonds alone. Bader's charges are left out where their basins were doubtful, and on a slab with covalent bonds between like atoms, where their signs can mislead. Löwdin's are on another scale, and are too positive by the electrons that their orbitals miss, as their mean shows. A slab's gap and edges are those of the whole thin slab at its k-points, surface states and underside included, so they aren't the material's own. Those points omit Γ, so they can overstate even the slab's gap, and serve only to compare states. Where a molecule has no bound empty level, its LUMO is a state of its box. The dipole is the whole cell's, and is positive where its positive end is on top.", "in_order": [{"state": "the surface before the step", "is": "a minimum", "lengths_Å": {"Si11–H159": 1.49}, "stiff_vibrations_per_cm": [2156, 2162], "bonded_neighbours_Å": {"Si11": "H159 1.49, Si27 2.34, Si12 2.40, Ge23 2.38", "H159": "Si11 1.49"}, "loewdin_charges_e": {"Si11": 0.17, "H159": -0.04, "mean of all atoms": 0.04}, "gap_eV": {"r²SCAN+rVV10": 1.97, "HSE06-D3(BJ)": 2.42}, "band_edges_from_the_vacuum_eV": {"r²SCAN+rVV10": {"highest_filled": -5.23, "lowest_empty": -3.26}, "HSE06-D3(BJ)": {"highest_filled": -5.46, "lowest_empty": -3.04}}, "dipole_e_Å": 0.23}, {"state": "the arriving gas", "is": "a molecule of PH₃", "lengths_Å": {"P161–H162": 1.42}, "stiff_vibrations_per_cm": [2395, 2403, 2405], "bonded_neighbours_Å": {"P161": "H162 1.42, H163 1.42, H164 1.42", "H162": "P161 1.42"}, "loewdin_charges_e": {"P161": 0.06, "H162": 0.04, "mean of all atoms": 0.05}, "homo_lumo_gap_eV": {"r²SCAN+rVV10": 6.77, "HSE06-D3(BJ)": 6.92}}, {"state": "the path's start", "is": "a minimum", "energy_eV": -0.2, "lengths_Å": {"P161–Si11": 3.86, "H162–H159": 2.67, "P161–H162": 1.42, "Si11–H159": 1.49}, "stiff_vibrations_per_cm": [2155, 2163, 2384, 2394, 2404], "bonded_neighbours_Å": {"Si11": "H159 1.49, Si27 2.34, Si12 2.40, Ge23 2.38", "H159": "Si11 1.49", "P161": "H162 1.42, H163 1.42, H164 1.42", "H162": "P161 1.42"}, "loewdin_charges_e": {"Si11": 0.17, "H159": -0.06, "P161": 0.06, "H162": 0.04, "mean of all atoms": 0.04}, "gap_eV": {"r²SCAN+rVV10": 1.97, "HSE06-D3(BJ)": 2.42}, "dipole_e_Å": 0.32}, {"state": "the saddle", "is": "a saddle", "energy_eV": 1.89, "lengths_Å": {"P161–Si11": 2.32, "H162–H159": 1.28, "P161–H162": 1.53, "Si11–H159": 1.8}, "angles_deg": {"H162–P161–Si11": 80, "H159–Si11–P161": 62, "P161–H162–H159": 101, "Si11–H159–H162": 111}, "imaginary_wavenumber_per_cm": 1366, "stiff_vibrations_per_cm": [1841, 2150, 2152, 2441], "bonded_neighbours_Å": {"Si11": "H159 1.80, P161 2.32, Si27 2.34, Si12 2.41, Ge23 2.44", "H159": "Si11 1.80", "P161": "H163 1.41, H164 1.45, H162 1.53, Si11 2.32", "H162": "P161 1.53"}, "loewdin_charges_e": {"Si11": 0.19, "H159": -0.14, "P161": 0.23, "H162": 0.1, "mean of all atoms": 0.04}, "gap_eV": {"r²SCAN+rVV10": 1.88, "HSE06-D3(BJ)": 2.32}, "dipole_e_Å": 0.45}, {"state": "the path's end", "is": "a minimum", "energy_eV": -0.3, "lengths_Å": {"P161–Si11": 2.27, "H162–H159": 0.74, "P161–H162": 3.37, "Si11–H159": 5.03}, "stiff_vibrations_per_cm": [2154, 2361, 2372, 4409], "bonded_neighbours_Å": {"Si11": "P161 2.27, Si27 2.34, Si12 2.40, Ge23 2.39", "H159": "H162 0.74", "P161": "H163 1.42, H164 1.42, Si11 2.27", "H162": "H159 0.74"}, "loewdin_charges_e": {"Si11": 0.16, "H159": 0.04, "P161": -0.01, "H162": 0.04, "mean of all atoms": 0.04}, "gap_eV": {"r²SCAN+rVV10": 1.96, "HSE06-D3(BJ)": 2.41}, "dipole_e_Å": 0.18}, {"state": "the surface after the step", "is": "a minimum", "lengths_Å": {"P161–Si11": 2.27}, "stiff_vibrations_per_cm": [2152, 2361, 2373], "bonded_neighbours_Å": {"Si11": "P161 2.27, Si27 2.34, Si12 2.40, Ge23 2.39", "P161": "H163 1.42, H164 1.42, Si11 2.27"}, "loewdin_charges_e": {"Si11": 0.16, "P161": -0.01, "mean of all atoms": 0.04}, "gap_eV": {"r²SCAN+rVV10": 1.96, "HSE06-D3(BJ)": 2.41}, "band_edges_from_the_vacuum_eV": {"r²SCAN+rVV10": {"highest_filled": -5.25, "lowest_empty": -3.29}, "HSE06-D3(BJ)": {"highest_filled": -5.49, "lowest_empty": -3.08}}, "dipole_e_Å": 0.19}, {"state": "the leaving gas", "is": "a molecule of H₂", "lengths_Å": {"H162–H159": 0.74}, "stiff_vibrations_per_cm": [4427], "bonded_neighbours_Å": {"H159": "H162 0.74", "H162": "H159 0.74"}, "loewdin_charges_e": {"H159": 0.04, "H162": 0.04, "mean of all atoms": 0.04}, "homo_lumo_gap_eV": {"r²SCAN+rVV10": 10.91, "HSE06-D3(BJ)": 11.49}}]}, "structures": {"about": "Positions in Å of the reacting groups and the atoms that hold them, with the vacuum along +z. The slab is periodic in its plane, so two bonded atoms may be printed a cell apart. The minima and saddles are r²SCAN+rVV10's.", "the path's start": "Si11 8.48 7.75 15.18; Si12 10.87 7.70 15.13; Ge23 7.80 5.80 13.99; Si27 7.84 9.62 13.92; H159 7.99 7.81 16.59; P161 5.78 6.12 17.41; H162 5.73 7.43 17.96; H163 6.84 5.71 18.25; H164 4.77 5.63 18.28", "the saddle": "Si11 8.47 7.84 15.25; Si12 10.87 7.65 15.14; Ge23 7.82 5.86 13.98; Si27 7.81 9.65 13.91; H159 8.75 8.96 16.63; P161 7.04 7.69 17.08; H162 7.71 9.04 17.37; H163 7.94 7.04 17.95; H164 5.90 6.84 17.38", "the path's end": "Si11 8.44 7.74 15.19; Si12 10.84 7.70 15.14; Ge23 7.80 5.80 13.95; Si27 7.84 9.62 13.92; H159 10.48 10.27 19.01; P161 7.68 7.93 17.32; H162 9.80 10.02 18.89; H163 7.95 6.57 17.65; H164 6.33 7.65 16.96"}, "run_times": ["relaxations with the learned potential PET-MAD and D3(BJ) (160 atoms): 39 s on 8 vCPUs (AMD EPYC).", "search for the step's paths with the learned potential PET-MAD and D3(BJ) (164 atoms): 1,267 s on 16 vCPUs (Intel Xeon).", "r²SCAN+rVV10 relaxation in our DFT code, with the learned potential PET-MAD choosing the steps, 5 runs (160 to 164 atoms): 57 to 194 s each on 16 vCPUs (AMD EPYC, Intel Xeon).", "r²SCAN+rVV10 single point in our DFT code, with a search for lower electronic states, 8 runs (160 to 164 atoms): 119 to 246 s each on 16 vCPUs (AMD EPYC, Intel Xeon).", "r²SCAN+rVV10 relaxation of a molecule in our DFT code, with the learned potential PET-MAD choosing the steps, 3 runs (2 to 4 atoms): 12 to 22 s each on 8 vCPUs (AMD EPYC).", "r²SCAN+rVV10 single point of a molecule in our DFT code, with a search for lower electronic states, 2 runs (2 to 4 atoms): 16 to 25 s each on 8 vCPUs (AMD EPYC).", "r²SCAN+rVV10 search for saddles and their ends in our DFT code, with the learned potential PET-MAD choosing the steps (164 atoms): 4,716 s on 16 vCPUs (Intel Xeon).", "rev-vdW-DF2 single point of a molecule in our DFT code, with a search for lower electronic states, 2 runs (2 to 4 atoms): 9 to 15 s each on 8 vCPUs (AMD EPYC).", "RPBE single point of a molecule in our DFT code, with a search for lower electronic states, 2 runs (2 to 4 atoms): 6 to 7 s each on 8 vCPUs (AMD EPYC).", "HSE06-D3(BJ) single point of a molecule in our DFT code, with a search for lower electronic states, 2 runs (2 to 4 atoms): 10 to 15 s each on 8 vCPUs (AMD EPYC).", "ωB97M-V single point of a molecule in our DFT code, with a search for lower electronic states, 2 runs (2 to 4 atoms): 29 to 46 s each on 8 vCPUs (AMD EPYC).", "rev-vdW-DF2 single point in our DFT code, with a search for lower electronic states (160 atoms): 71 s on 16 vCPUs (AMD EPYC).", "RPBE single point in our DFT code, with a search for lower electronic states (160 atoms): 63 s on 16 vCPUs (AMD EPYC).", "HSE06-D3(BJ) single point in our DFT code, with a search for lower electronic states (160 atoms): 27 s on one H200.", "ωB97M-V single point in our DFT code, with a search for lower electronic states (160 atoms): 88 s on one H200.", "rev-vdW-DF2 single points on 4 structures in our DFT code, with a search for lower electronic states (164 atoms): 570 s on 16 vCPUs (Intel Xeon).", "RPBE single points on 4 structures in our DFT code, with a search for lower electronic states (164 atoms): 344 s on 16 vCPUs (AMD EPYC).", "HSE06-D3(BJ) single points on 4 structures in our DFT code, with a search for lower electronic states (164 atoms): 106 s on one H200.", "ωB97M-V single points on 4 structures in our DFT code, with a search for lower electronic states (164 atoms): 363 s on one H200.", "r²SCAN+rVV10 force constants by finite differences in our DFT code, 5 runs (160 to 164 atoms): 455 to 1,245 s each on 16 vCPUs (AMD EPYC).", "r²SCAN+rVV10 force constants by finite differences in our DFT code, 2 runs (2 to 4 atoms): 24 to 36 s each on 8 vCPUs (AMD EPYC).", "single points of a molecule or a capped cluster in HSE06-D3(BJ), ωB97M-V, r²SCAN+rVV10, in a triple-zeta basis, in our DFT code, 7 runs (2 to 18 atoms): 3 to 14 s each on 8 vCPUs (AMD EPYC).", "CCSD(T) of a molecule or a capped cluster in a triple-zeta basis, with MP2 in a quadruple-zeta one, in our DFT code, 3 runs (2 to 14 atoms): 3 to 32 s each on 8 vCPUs (AMD EPYC).", "CCSD(T) of a molecule or a capped cluster in a triple-zeta basis, with MP2 in a quadruple-zeta one, in our DFT code, 4 runs (16 to 18 atoms): 52 to 63 s each on 16 vCPUs (AMD EPYC, Intel Xeon)."]}